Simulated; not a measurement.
{"formula": "ZrNAt", "space_group": "Pmmn", "property": "effective masses", "method": {"name": "r²SCAN+rVV10 without spin–orbit coupling or phonons, as the bare bands' conductivity masses, averaged over each edge's carriers at 300 K", "program": "The DFT code and BoltzTraP2 26.3.1", "known_error": "Without spin–orbit coupling, masses in compounds of Tl, Pb, Bi, Po or At can be far off, and in our tests on two lead chalcogenides were about four times the measured ones or more."}, "notes": ["The layers lie in the ab plane.", "A carrier's mass is the harmonic mean over directions.", "The distance to the next band is the least at one k-point, among the states within 0.1 eV of the edge.", "Spin–orbit coupling on its heavy atoms can change the masses markedly.", "Values are capped at 50 mₑ. A heavier mass is only rough, and the interpolation's noise can make it far too light.", "The remaining notes are on the crystal's structure and ground state.", "Nearly all the compounds of At from which the hull is built are copies of like elements' compounds, so a missing competing phase is likelier than usual.", "Spin–orbit coupling, left out unless a result names it, is strong in At. In our r²SCAN tests it raised four astatides' formation energies by 0.2 eV per At atom, lowered KAtF₄'s by as much, and narrowed the astatides' gaps by up to 0.9 eV.", "The ground state's two gaps alone don't show whether spin–orbit coupling has inverted the bands.", "With spin–orbit coupling a gap in r²SCAN+rVV10 is usually too narrow, unless the bands are inverted, so it needn't be nearer the real one than the gap without."], "caution": "The crystal's structure or ground state is in some doubt; see the notes after the results.", "structure": {"origin_choice": 2, "cell": {"a": 3.798, "b": 4.109, "c": 9.714}, "sites": [["Zr", "2a", 0.25, 0.25, 0.0863], ["N", "2b", 0.25, 0.75, 0.0225], ["At", "2b", 0.25, 0.75, 0.6669]], "relaxed_in": "r²SCAN+rVV10", "starting_structure": "a guess, made by putting other elements into another crystal's structure, with its cell estimated from like compounds, by learned potentials and a fit to DFT's volumes"}, "values": {"electron_mass_mₑ": 0.45, "electron_masses_by_direction_mₑ": {"along b": 0.29, "along a": 0.31, "along c": "over 50"}, "electron_mass_within_layers_mₑ": 0.3, "electron_density_of_states_mass_mₑ": 1.2, "effective_density_of_conduction_states_at_300_K_per_cm3": 3.2e+19, "conduction_bottom_at": "Γ", "distance_to_the_next_conduction_band_eV": 1.64, "hole_mass_mₑ": 0.39, "hole_masses_by_direction_mₑ": {"along a": 0.16, "along b": 1.3, "along c": 1.6}, "hole_mass_within_layers_mₑ": 0.28, "hole_density_of_states_mass_mₑ": 0.78, "effective_density_of_valence_states_at_300_K_per_cm3": 1.7e+19, "valence_top_at": "Γ", "distance_to_the_next_valence_band_eV": 0.16}, "ground_state": {"method": "r²SCAN+rVV10", "program": "dft", "energy_above_hull_meV_per_atom": 0, "magnetic_order": "none"}, "notes_on_the_results": {"notes": ["Electrons, whose edge lies at Γ: 0.29 mₑ along b, 0.31 along a and over 6500 along c, with a harmonic mean of 0.45. Within the layers the mass runs from 0.29 mₑ along b to 0.31 along a, with a harmonic mean of 0.30. Their density-of-states mass, with all bands and valleys, is 1.19 mₑ. At the edge's own wavevector, the next band lies 1.74 eV higher. Among the states within 0.1 eV of the edge, that vertical distance falls to about 1.64 eV.", "The remaining notes are on the crystal's structure and ground state.", "At its size, the gap in r²SCAN+rVV10 is typically 20 to 40% too narrow, by our tests, and can be under half the real one."]}, "run_times": {"this_property": ["r²SCAN+rVV10 single point with band energies, 2 runs (6 atoms, 60 k-points): 20 s (bands at 1 k-point) and 25 s (bands at 72 k-points) on 4 vCPUs (Intel Xeon).", "r²SCAN+rVV10 single point with band energies, 5 runs (6 atoms, 60 k-points): from 12 s (bands at 246 k-points) to 21 s (bands at 320 k-points) on 16 vCPUs (Intel Xeon), summing to 74 s.", "BoltzTraP2, band interpolation and Boltzmann transport (6 atoms, 4 bands, 756 irreducible k-points): 30 s on 4 vCPUs (AMD EPYC).", "Together these used 25 vCPU-minutes."]}}